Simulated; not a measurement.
{"formula": "CuGaS2", "space_group": "I-42d", "property": "relaxed structure and ground state", "method": {"name": "optB88-vdW", "program": "VASP 6.6.1", "in_general": "The crystal is relaxed with density functional theory in VASP, a plane-wave PAW code, using optB88-vdW, a nonlocal van der Waals functional, with spin. DFT starts from a learned potential's guess (PET-MAD or PET-OMat) where that lies near the starting structure, and from the starting structure too where the guess goes far. A few collinear magnetic orders are tried wherever a moment survives, and the relaxation keeps the starting symmetry unless such an order lowers it. All this is at 0 K, for perfectly ordered crystals, without zero-point energy, spin–orbit coupling or a Hubbard U. VASP gives the energies, forces and stresses, and our own optimiser moves the atoms and the cell, with the stress corrected for the finite cutoff."}, "values": {"volume_Å3_per_atom": 19.18, "density_g_per_cm3": 4.27, "formation_energy_eV_per_atom": -0.64, "band_gap_eV": 0.64, "least_direct_gap_eV": 0.64, "magnetic_order": "none"}, "structure": {"cell": {"a": 5.373, "c": 10.626}, "sites": [["Cu", "4a", 0, 0, 0], ["Ga", "4b", 0, 0, 0.5], ["S", "8d", 0.2486, 0.25, 0.125]], "relaxed_in": "optB88-vdW", "starting_structure": "a measured one from the Crystallography Open Database", "before_relaxation": {"space_group": "I-42d", "cell": {"a": 5.347, "c": 10.474}, "sites": [["Cu", "4a", 0, 0, 0], ["Ga", "4b", 0, 0, 0.5], ["S", "8d", 0.2538, 0.25, 0.125]]}}, "measured": ["Measured at an unlisted temperature: a = 5.347 Å and c = 10.474 Å (Abrahams and Bernstein, The Journal of Chemical Physics, 1973; COD 9009886). The relaxed volume is 2.4% larger. In the measured cell, the relaxed fractional coordinates put every atom within 0.03 Å of its measured place."], "notes_on_the_results": {"notes": ["Relaxed CuGaS₂: space group I-42d, 8 atoms in the primitive cell, 19.18 Å³ per atom, 4.27 g/cm³", "Neighbours: Cu has 4 S at 2.31 Å [CuS₄ tetrahedron]. Ga has 4 S at 2.32 Å [GaS₄ tetrahedron]. S has 2 Cu at 2.31 Å and 2 Ga at 2.32 Å. The shortest Cu–Cu distance is 3.78 Å, Cu–Ga 3.78 Å and Ga–Ga 3.78 Å.", "Formation energy: −0.640 eV per atom, from fcc Cu (space group Fm-3m), α-Ga (space group Cmce) and orthorhombic S₈ (space group Fddd).", "Magnetism: no moments survive from a start with parallel spins.", "Band gap (optB88-vdW): 0.64 eV, direct, at Γ."]}, "run_times": {"this_calculation": ["VASP, optB88-vdW single point, 3 runs (8 atoms): from 22 s (32 k-points, spin-polarised, light settings) to 33 s (147 k-points) on 16 vCPUs (AMD EPYC), summing to 86 s.", "The learned potential PET-OMat, finite-difference Hessian to precondition DFT's relaxation (8 atoms): 10 s on 4 vCPUs (AMD EPYC).", "VASP, optB88-vdW relaxation (8 atoms, 75 k-points, 3 steps): 73 s on 16 vCPUs (AMD EPYC).", "VASP, optB88-vdW single point with band energies (8 atoms, 147 k-points, bands at 93 k-points): 64 s on 16 vCPUs (Intel Xeon).", "Together these used 60 vCPU-minutes."]}}